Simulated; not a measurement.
{"formula": "HoNiB4", "space_group": "I4/mmm", "property": "surface energy and work function", "of": {"face": "(1 1 1)", "termination": "3 B, with 4 B at 0.20 Å beneath it as cut"}, "method": {"name": "r²SCAN on a slab", "program": "our DFT code", "known_error": "In our r²SCAN tests, work functions were 0.2 eV too low on average and up to 0.7 (37 faces of 16 crystals), and five elements' mean surface energies within 21% of measurement; compounds' are untested."}, "notes": ["The slab has no spin, so any moment that Ni would take up at the face is left out.", "The surface stress is rough: in our test on one face of a metal, it went from 0.8 to 1.9 N/m with the mesh and the thickness.", "The slab is bare and stoichiometric. A learned potential (PET-OMat) chose its cut and starting positions, from which r²SCAN relaxed it. A reconstruction may have been missed, and no other thickness was tried.", "The remaining notes are on the crystal's structure and ground state.", "Ho is calculated as trivalent, with its 4f electrons held in the core, so their moment and levels are left out. Its PAW file is pslibrary's, regenerated with an added f projector that was set by agreement with VASP."], "values": {"surface_energy_J_per_m2": 2.0, "work_function_eV": 4.28, "tensile_surface_stress_averaged_over_directions_N_per_m": 1.4, "outer_atoms_move_out_from_slab_middle_A": {"B": -0.17}}, "structure": {"cell": {"a": 7.482, "c": 8.476}, "sites": [["Ho", "4d", 0, 0.5, 0.25], ["Ho", "4e", 0, 0, 0.2961], ["Ni", "8i", 0.2276, 0, 0], ["B", "16l", 0.2238, 0.3883, 0], ["B", "16m", 0.2327, 0.2327, 0.1526]], "relaxed_in": "r²SCAN", "starting_structure": "a calculated one from the Materials Project", "slab": {"atoms": 120, "thickness_A": 11.2, "surface_cell": {"a": 10.58, "b": 11.31, "gamma": 62.1}}}, "ground_state": {"method": "r²SCAN", "program": "our DFT code", "energy_above_hull_meV_per_atom": 0, "magnetic_order_without_4f_moments": "none"}, "notes_on_the_results": {"notes": ["The cut breaks 30.3 Ho–B (2.75 to 2.86 Å), 11.4 Ni–B (2.06 to 2.17 Å), 9.5 B–B (1.74 Å), 7.6 Ho–Ni (2.94 to 3.03 Å), 1.9 Ni–Ni (2.41 Å) and 0.9 Ho–Ho (3.46 Å) bonds per nm², for the two new faces together."]}, "run_times": {"this_property": ["The learned potential PET-OMat, first guess at the structure, which DFT may not use (24 atoms): 8 s on 4 vCPUs (AMD EPYC).", "The learned potential PET-OMat, screening and relaxations of candidate slabs, 4 runs: from 2.4 min (at most 112 atoms, 1 face) to 5.5 min (at most 112 atoms, 7 faces) on 16 vCPUs (AMD EPYC), summing to 16 min.", "Our DFT code, r²SCAN relaxation in a fixed cell, 5 runs (cell with vacuum): from 33 s (48 atoms, 36 k-points, 6 steps) to 2.5 min (96 atoms, 18 k-points, 8 steps) on 16 vCPUs (AMD EPYC), summing to 6.1 min.", "Our DFT code, r²SCAN single point, 9 runs: from 26 s (24 atoms, 768 k-points) to 2.0 min (96 atoms, 32 k-points, cell with vacuum) on 16 vCPUs (AMD EPYC), summing to 11 min.", "Together these used 8.9 vCPU-hours.", "These runs were for 5 cuts of its faces together."]}}